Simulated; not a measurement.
{"series": "recombinative desorption, as the site's atoms change (reaction: Cl* + H* → HCl(g); crystal: Ge; face: (001)-2×1; cover of the other sites: none; site: facing atoms of two dimer rows)", "what_changes": "the site's atoms", "about": "These values are gathered from the members' own records, and the series may have further members that aren't given here. A pair of members is compared in the methods that have both. The methods disagree on it if two put it in opposite orders, each by more than any stated margin, and it's otherwise too close to tell if one is within that margin. Signs are counted likewise. A percentage is null where the mean size is within the margin. Agreement between methods doesn't show that they're right.", "quantities": [{"quantity": "the barrier from the lowest earlier minimum on the surface to the saddle, in eV", "methods_and_checks": ["Plane-wave PAW DFT on slabs in the DFT code, with no zero-point terms. A learned potential proposed the structures, r²SCAN+rVV10 converged them, and any other method is a single point on those. This sort of step missed our check against measurements. Against 6 measured barriers to the desorption of H₂ from Si, Ge and diamond, and of HCl and HBr from Ge, with zero-point terms added and the lowest of our mechanisms for each, r²SCAN+rVV10 was off by 0.33 eV on average (15% of their mean size), and too high in 4. On the same structures the error was 0.34 eV (15%) in HSE06-D3(BJ), 0.43 eV (19%) in rev-vdW-DF2, 0.49 eV (21%) in RPBE. Of 8 differences over 0.3 eV between those cases, r²SCAN+rVV10 had the right sign in 8, and was off by 0.63 eV (39%) on average. Most of the references rest on desorption peaks with an assumed prefactor, and are uncertain by about 15%. The largest misses, on diamond, are each for one mechanism. RPBE has no dispersion term, so can put a state that dispersion binds, as it does a large adsorbed molecule, far too high. The methods' agreement is therefore also counted without it."], "members": [{"member": "at facing atoms of two dimer rows (Ge–Cl and Ge–H)", "r²SCAN+rVV10": 1.38, "HSE06-D3(BJ)": 1.37, "rev-vdW-DF2": 1.11, "RPBE": 1.18}, {"member": "at facing atoms of two dimer rows (Ge–Cl and Sn–H)", "r²SCAN+rVV10": 1.08, "HSE06-D3(BJ)": 1.12, "rev-vdW-DF2": 0.85, "RPBE": 0.91}], "agreement": {"margin": 0.03, "all methods but RPBE": {"on_each_member's_sign": {"agree": 2, "disagree": 0}, "on_each_pair's_order": {"agree": 1, "disagree": 0}}, "all methods": {"on_each_member's_sign": {"agree": 2, "disagree": 0}, "on_each_pair's_order": {"agree": 1, "disagree": 0}}, "HSE06-D3(BJ) against r²SCAN+rVV10": {"on_each_member's_sign": {"agree": 2, "disagree": 0}, "on_each_pair's_order": {"agree": 1, "disagree": 0}, "mean_difference": 0.015, "mean_absolute_difference_as_percent_of_the_mean_size": 2.0, "mean_absolute_difference_in_changes_between_members_as_percent_of_their_mean_size": 16.7}, "rev-vdW-DF2 against r²SCAN+rVV10": {"on_each_member's_sign": {"agree": 2, "disagree": 0}, "on_each_pair's_order": {"agree": 1, "disagree": 0}, "mean_difference": -0.25, "mean_absolute_difference_as_percent_of_the_mean_size": 20.3, "mean_absolute_difference_in_changes_between_members_as_percent_of_their_mean_size": 13.3}, "RPBE against r²SCAN+rVV10": {"on_each_member's_sign": {"agree": 2, "disagree": 0}, "on_each_pair's_order": {"agree": 1, "disagree": 0}, "mean_difference": -0.185, "mean_absolute_difference_as_percent_of_the_mean_size": 15.0, "mean_absolute_difference_in_changes_between_members_as_percent_of_their_mean_size": 10.0}}}, {"quantity": "the largest rise on the whole way from the reactants to the products, any desorption included, in eV", "methods_and_checks": ["Plane-wave PAW DFT on slabs in the DFT code, with no zero-point terms. A learned potential proposed the structures, r²SCAN+rVV10 converged them, and any other method is a single point on those. This sort of step missed our check against measurements. Against 6 measured barriers to the desorption of H₂ from Si, Ge and diamond, and of HCl and HBr from Ge, with zero-point terms added and the lowest of our mechanisms for each, r²SCAN+rVV10 was off by 0.33 eV on average (15% of their mean size), and too high in 4. On the same structures the error was 0.34 eV (15%) in HSE06-D3(BJ), 0.43 eV (19%) in rev-vdW-DF2, 0.49 eV (21%) in RPBE. Of 8 differences over 0.3 eV between those cases, r²SCAN+rVV10 had the right sign in 8, and was off by 0.63 eV (39%) on average. Most of the references rest on desorption peaks with an assumed prefactor, and are uncertain by about 15%. The largest misses, on diamond, are each for one mechanism. RPBE has no dispersion term, so can put a state that dispersion binds, as it does a large adsorbed molecule, far too high. The methods' agreement is therefore also counted without it."], "members": [{"member": "at facing atoms of two dimer rows (Ge–Cl and Ge–H)", "r²SCAN+rVV10": 1.64, "HSE06-D3(BJ)": 1.55, "rev-vdW-DF2": 1.33, "RPBE": 1.18}, {"member": "at facing atoms of two dimer rows (Ge–Cl and Sn–H)", "r²SCAN+rVV10": 1.25, "HSE06-D3(BJ)": 1.18, "rev-vdW-DF2": 0.97, "RPBE": 0.91}], "agreement": {"margin": 0.03, "all methods but RPBE": {"on_each_member's_sign": {"agree": 2, "disagree": 0}, "on_each_pair's_order": {"agree": 1, "disagree": 0}}, "all methods": {"on_each_member's_sign": {"agree": 2, "disagree": 0}, "on_each_pair's_order": {"agree": 1, "disagree": 0}}, "HSE06-D3(BJ) against r²SCAN+rVV10": {"on_each_member's_sign": {"agree": 2, "disagree": 0}, "on_each_pair's_order": {"agree": 1, "disagree": 0}, "mean_difference": -0.08, "mean_absolute_difference_as_percent_of_the_mean_size": 5.5, "mean_absolute_difference_in_changes_between_members_as_percent_of_their_mean_size": 5.1}, "rev-vdW-DF2 against r²SCAN+rVV10": {"on_each_member's_sign": {"agree": 2, "disagree": 0}, "on_each_pair's_order": {"agree": 1, "disagree": 0}, "mean_difference": -0.295, "mean_absolute_difference_as_percent_of_the_mean_size": 20.4, "mean_absolute_difference_in_changes_between_members_as_percent_of_their_mean_size": 7.7}, "RPBE against r²SCAN+rVV10": {"on_each_member's_sign": {"agree": 2, "disagree": 0}, "on_each_pair's_order": {"agree": 1, "disagree": 0}, "mean_difference": -0.4, "mean_absolute_difference_as_percent_of_the_mean_size": 27.7, "mean_absolute_difference_in_changes_between_members_as_percent_of_their_mean_size": 30.8}}}, {"quantity": "the reaction energy, in eV", "methods_and_checks": ["Plane-wave PAW DFT on slabs in the DFT code, with no zero-point terms. A learned potential proposed the structures, r²SCAN+rVV10 converged them, and any other method is a single point on those. This sort of step missed our check against measurements. Against 6 measured barriers to the desorption of H₂ from Si, Ge and diamond, and of HCl and HBr from Ge, with zero-point terms added and the lowest of our mechanisms for each, r²SCAN+rVV10 was off by 0.33 eV on average (15% of their mean size), and too high in 4. On the same structures the error was 0.34 eV (15%) in HSE06-D3(BJ), 0.43 eV (19%) in rev-vdW-DF2, 0.49 eV (21%) in RPBE. Of 8 differences over 0.3 eV between those cases, r²SCAN+rVV10 had the right sign in 8, and was off by 0.63 eV (39%) on average. Most of the references rest on desorption peaks with an assumed prefactor, and are uncertain by about 15%. The largest misses, on diamond, are each for one mechanism. RPBE has no dispersion term, so can put a state that dispersion binds, as it does a large adsorbed molecule, far too high. The methods' agreement is therefore also counted without it."], "members": [{"member": "at facing atoms of two dimer rows (Ge–Cl and Ge–H)", "r²SCAN+rVV10": 1.64, "HSE06-D3(BJ)": 1.55, "rev-vdW-DF2": 1.33, "RPBE": 0.99}, {"member": "at facing atoms of two dimer rows (Ge–Cl and Sn–H)", "r²SCAN+rVV10": 1.25, "HSE06-D3(BJ)": 1.18, "rev-vdW-DF2": 0.97, "RPBE": 0.63}], "agreement": {"margin": 0.03, "all methods but RPBE": {"on_each_member's_sign": {"agree": 2, "disagree": 0}, "on_each_pair's_order": {"agree": 1, "disagree": 0}}, "all methods": {"on_each_member's_sign": {"agree": 2, "disagree": 0}, "on_each_pair's_order": {"agree": 1, "disagree": 0}}, "HSE06-D3(BJ) against r²SCAN+rVV10": {"on_each_member's_sign": {"agree": 2, "disagree": 0}, "on_each_pair's_order": {"agree": 1, "disagree": 0}, "mean_difference": -0.08, "mean_absolute_difference_as_percent_of_the_mean_size": 5.5, "mean_absolute_difference_in_changes_between_members_as_percent_of_their_mean_size": 5.1}, "rev-vdW-DF2 against r²SCAN+rVV10": {"on_each_member's_sign": {"agree": 2, "disagree": 0}, "on_each_pair's_order": {"agree": 1, "disagree": 0}, "mean_difference": -0.295, "mean_absolute_difference_as_percent_of_the_mean_size": 20.4, "mean_absolute_difference_in_changes_between_members_as_percent_of_their_mean_size": 7.7}, "RPBE against r²SCAN+rVV10": {"on_each_member's_sign": {"agree": 2, "disagree": 0}, "on_each_pair's_order": {"agree": 1, "disagree": 0}, "mean_difference": -0.635, "mean_absolute_difference_as_percent_of_the_mean_size": 43.9, "mean_absolute_difference_in_changes_between_members_as_percent_of_their_mean_size": 7.7}}}]}